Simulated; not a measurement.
{"material": "amorphous SiO₂/largely crystalline HfO₂ with an oxide layer of 75% Zr and 25% Ti", "family": "dipole layers between amorphous silica and largely crystalline hafnia", "design": {"dopant": "Zr", "codopant": "Ti", "share": 25}, "added_cations_1e14_per_cm2": {"Ti": 1.81, "Zr": 5.44}, "method": "Learned potentials made this structure. NEP89 quenched the two films, and PET-MAD relaxed them, and then, with every mass set to 25 u, melted the middle of the stack at 5000 K, held it at 3200 K for 4.5 ps, cooled it to 1400 K in 9 ps and then to 100 K, and relaxed it. r²SCAN at 500 eV (PAW, Γ point, dipole correction) then relaxed it for up to 12 steps, towards 0.12 eV/Å. Atoms tagged 0 stayed where the potentials put them, and those tagged 2 moved as one body. The undoped stacks' and crystalline oxides' values were calculated beforehand in the DFT code, with the same PAW files. A threshold shift is the vacuum step of a blank, which is the same stack with a layer of HfO₂, less this stack's.", "check_against_measurements": "This method missed its check: for six elements, differences between mean shifts were 0.32 V off, where 0.25 was allowed and predicting no change gives 0.44. That supports a large change's direction, and not its size. The other quantities are unchecked. Measured with Ti alone, in other stacks: about +0.25 V for 1 nm of its oxide (Maeng et al., Applied Physics Letters 96, 082905, 2010). No measured shift was compared for Zr.", "limits": "There is no silicon channel, gate metal or fixed charge, and the layer was put at the interface by hand. The potentials have no explicit long-range electrostatics. PET-MAD's energies favour large dipoles more than r²SCAN's do, so it probably exaggerates differences between layers. The slab's free faces can set its gap. The melt's height is fixed by an assumed volume for each oxide, which the added thickness mostly repeats.", "note": "This is one small glass. Its step scatters from glass to glass by 0.6 to 1.2 V, depending on the layer, so only the mean of many is a prediction. A state's shares are as the DFT code divides it among the atoms, and another division would give other shares.", "zero_of_the_shifts": "The blank only adds HfO₂ to HfO₂, which should shift nothing, yet its vacuum step lies 0.26 ± 0.05 V from that of the stack with no layer, for an unknown cause. So the zero of these shifts is unsure by about that much, and those from the blank were mostly more negative than the measured ones. This layer's mean shift is negative from the blank and positive from the stack with no layer, so the calculation doesn't show which way it moves a threshold.", "threshold_shift_of_all_cells_V": {"mean": -0.047, "standard_error": 0.061, "cells": 127, "mean_from_the_stack_with_no_layer": 0.218}, "r2SCAN": {"vacuum_step_hafnia_less_silica_eV": -1.746, "slab_gap_eV": 3.346, "highest_filled_state_shares": {"Si": 0.01, "O": 0.95, "Hf": 0.03, "Zr": 0.01, "Ti": 0.0}, "lowest_empty_state_shares": {"Si": 0.0, "O": 0.21, "Hf": 0.02, "Zr": 0.04, "Ti": 0.73}, "threshold_shift_V": 0.146, "largest_force_left_eV_per_angstrom": 0.206, "dopants": {"Ti": {"effective_coordination_number": 4.19, "oxygen_bond_angstrom": 1.864, "share_of_its_oxygens_on_Si": 0.12, "share_of_its_oxygens_on_Hf": 0.62}, "Zr": {"effective_coordination_number": 5.56, "oxygen_bond_angstrom": 2.1, "share_of_its_oxygens_on_Si": 0.21, "share_of_its_oxygens_on_Hf": 0.75}}, "Si_O_Si_bridges": 44, "oxygens_on_one_Si": 8, "O_O_bonds": 0}, "structure_from_the_learned_potentials": {"cell_angstrom": [10.5, 10.5, 29.0], "elements": "Si Si Si Si O Si O O O O O O O O Si O Si O O O O Si Si O Si O Si Si O Si O Si O O Si O O Si Si O Si O O O Si O Si O O O O O O O O Si O O O Si O O O O O O Si O O O Si O O O O Hf Hf Hf O O Hf O Hf O Hf O O Hf O O Hf Hf O O Hf Hf O O Hf Hf O O O O Hf O O Hf O Hf O O Hf O O O O O O O Hf O O O O Hf Hf O O O O O Hf Hf O O O O O O O O Hf Hf Zr O O Ti O Zr O O O O Zr Zr O O Zr O Zr Ti O O O O O O", "tags": "101101010100101010011001100100000010100100011100110111110010110101011110122222222111122111122121111111221112212121212212111211212211122212122222111111111111111111111111", "positions_angstrom": [[5.794, 1.943, 11.773], [0.029, 0.477, 6.217], [3.614, 0.131, 11.647], [1.322, 1.136, 9.874], [0.359, 4.674, 5.578], [9.471, 2.658, 11.025], [9.82, 3.483, 7.6], [9.266, 3.719, 12.239], [0.684, 6.24, 7.788], [6.713, 0.644, 11.401], [0.181, 1.954, 5.566], [3.672, 9.9, 7.869], [10.024, 7.611, 10.12], [10.15, 7.222, 5.589], [4.537, 3.91, 9.557], [7.643, 7.976, 5.667], [10.296, 6.252, 9.186], [6.54, 6.491, 7.465], [8.519, 3.264, 5.297], [4.484, 10.259, 10.304], [3.295, 9.206, 12.415], [5.299, 6.483, 8.477], [2.772, 0.63, 7.268], [6.676, 5.668, 13.811], [8.149, 10.487, 11.134], [7.267, 3.893, 7.519], [9.726, 9.904, 8.738], [5.66, 6.952, 13.752], [4.418, 3.445, 7.968], [9.18, 8.419, 6.094], [9.658, 9.838, 5.418], [4.358, 3.107, 6.398], [4.987, 6.878, 5.386], [2.139, 1.494, 8.496], [1.96, 5.077, 11.156], [1.559, 10.446, 6.426], [1.883, 5.207, 15.447], [0.732, 6.16, 6.158], [6.57, 6.749, 5.877], [5.381, 8.067, 8.918], [3.713, 6.039, 6.049], [9.44, 8.628, 7.713], [3.912, 6.239, 7.653], [5.285, 2.776, 10.445], [4.176, 9.101, 9.22], [4.888, 7.139, 12.277], [8.556, 4.02, 8.474], [9.779, 0.637, 7.662], [4.494, 1.216, 12.468], [9.782, 6.784, 12.67], [2.232, 6.563, 5.656], [0.413, 2.416, 10.291], [5.404, 5.311, 9.578], [8.442, 9.041, 11.841], [8.446, 3.139, 9.832], [9.799, 8.087, 11.709], [7.074, 5.351, 5.226], [8.817, 5.601, 8.797], [6.712, 0.608, 15.332], [9.993, 3.36, 5.989], [0.703, 5.324, 10.163], [2.277, 0.862, 11.138], [3.708, 4.437, 5.701], [0.553, 10.192, 9.622], [3.584, 1.677, 6.309], [1.45, 4.391, 12.522], [7.146, 3.866, 5.895], [3.135, 4.32, 10.317], [3.228, 8.064, 10.091], [8.372, 10.156, 9.57], [3.484, 7.734, 11.687], [5.812, 2.971, 5.664], [9.237, 5.394, 17.943], [0.687, 6.627, 23.721], [7.691, 6.626, 23.714], [4.19, 0.008, 22.243], [5.94, 2.672, 23.344], [7.69, 0.01, 22.245], [5.94, 4.143, 21.951], [9.442, 6.671, 21.758], [9.439, 2.672, 23.35], [6.043, 0.217, 18.077], [0.759, 9.558, 14.192], [7.649, 8.797, 16.571], [2.409, 1.261, 16.032], [5.941, 6.67, 21.758], [9.441, 4.143, 21.96], [4.271, 4.033, 17.875], [1.174, 6.374, 17.661], [4.176, 5.628, 20.109], [7.747, 4.061, 18.411], [7.69, 5.257, 22.241], [7.686, 3.82, 23.771], [0.678, 5.723, 20.155], [0.69, 5.259, 22.246], [0.466, 4.629, 16.834], [7.693, 2.718, 19.897], [0.61, 0.216, 20.004], [9.45, 6.608, 19.556], [2.27, 2.13, 19.693], [2.584, 8.768, 16.981], [6.087, 5.204, 18.105], [2.437, 1.423, 21.761], [2.439, 9.396, 21.96], [9.47, 1.613, 19.652], [9.855, 8.372, 18.657], [9.29, 2.826, 17.761], [0.688, 0.01, 22.246], [5.942, 1.42, 21.76], [5.966, 6.562, 19.609], [2.436, 6.674, 21.762], [9.287, 0.313, 17.988], [4.19, 5.258, 22.242], [4.45, 6.922, 14.869], [4.192, 6.624, 23.716], [2.359, 0.783, 18.172], [9.439, 9.394, 21.954], [4.191, 3.817, 23.769], [4.299, 0.21, 20.066], [5.941, 9.392, 21.954], [5.956, 1.548, 19.676], [7.676, 0.187, 20.11], [7.748, 5.351, 20.082], [0.689, 1.377, 23.721], [2.097, 0.508, 14.26], [0.904, 9.592, 18.256], [2.44, 2.672, 23.346], [4.305, 2.819, 19.554], [7.688, 9.068, 23.771], [0.687, 9.07, 23.772], [4.188, 0.138, 16.43], [3.663, 5.992, 17.646], [2.39, 6.45, 19.352], [2.439, 7.922, 23.348], [4.19, 9.067, 23.77], [0.69, 3.82, 23.774], [4.068, 2.661, 16.317], [7.69, 1.377, 23.72], [5.36, 8.18, 18.644], [4.189, 1.375, 23.715], [2.44, 4.144, 21.957], [9.439, 1.423, 21.764], [5.94, 7.92, 23.344], [9.439, 7.921, 23.344], [2.82, 6.964, 16.037], [0.432, 9.085, 12.315], [8.433, 2.675, 15.086], [5.568, 1.322, 16.507], [9.837, 4.985, 15.08], [9.592, 1.495, 16.174], [2.378, 8.458, 19.348], [1.309, 7.671, 14.647], [9.304, 10.159, 14.66], [0.83, 2.598, 16.101], [7.943, 4.037, 13.703], [4.039, 9.597, 18.313], [0.479, 2.835, 19.943], [9.165, 1.164, 11.614], [7.804, 9.34, 18.492], [7.676, 7.774, 19.709], [0.653, 5.755, 13.783], [7.548, 9.494, 14.947], [2.275, 3.765, 18.278], [2.366, 6.552, 11.895], [6.552, 8.32, 14.011], [6.553, 2.924, 12.8], [0.716, 10.454, 16.342], [6.206, 2.699, 17.75]]}, "structure_after_r2SCAN": {"cell_angstrom": [10.5, 10.5, 29.0], "elements": "Si Si Si Si O Si O O O O O O O O Si O Si O O O O Si Si O Si O Si Si O Si O Si O O Si O O Si Si O Si O O O Si O Si O O O O O O O O Si O O O Si O O O O O O Si O O O Si O O O O Hf Hf Hf O O Hf O Hf O Hf O O Hf O O Hf Hf O O Hf Hf O O Hf Hf O O O O Hf O O Hf O Hf O O Hf O O O O O O O Hf O O O O Hf Hf O O O O O Hf Hf O O O O O O O O Hf Hf Zr O O Ti O Zr O O O O Zr Zr O O Zr O Zr Ti O O O O O O", "tags": "101101010100101010011001100100000010100100011100110111110010110101011110122222222111122111122121111111221112212121212212111211212211122212122222111111111111111111111111", "positions_angstrom": [[5.695, 1.831, 11.734], [0.029, 0.477, 6.217], [3.479, 0.018, 11.703], [1.304, 1.116, 9.858], [0.359, 4.674, 5.578], [9.426, 2.643, 11.018], [9.82, 3.483, 7.6], [9.253, 3.691, 12.261], [0.684, 6.24, 7.788], [6.614, 0.569, 11.277], [0.181, 1.954, 5.566], [3.672, 9.9, 7.869], [9.948, 7.61, 10.02], [10.15, 7.222, 5.589], [4.554, 3.895, 9.523], [7.643, 7.976, 5.667], [10.267, 6.248, 9.137], [6.54, 6.491, 7.465], [8.519, 3.264, 5.297], [4.358, 10.142, 10.363], [3.111, 9.017, 12.339], [5.299, 6.483, 8.477], [2.772, 0.63, 7.268], [6.526, 5.573, 13.47], [8.08, 10.482, 11.104], [7.267, 3.893, 7.519], [9.726, 9.904, 8.738], [5.462, 6.803, 13.336], [4.418, 3.445, 7.968], [9.18, 8.419, 6.094], [9.658, 9.838, 5.418], [4.358, 3.107, 6.398], [4.987, 6.878, 5.386], [2.139, 1.494, 8.496], [1.909, 4.945, 10.975], [1.559, 10.446, 6.426], [1.646, 4.803, 14.93], [0.732, 6.16, 6.158], [6.57, 6.749, 5.877], [5.332, 8.043, 8.977], [3.713, 6.039, 6.049], [9.44, 8.628, 7.713], [3.912, 6.239, 7.653], [5.19, 2.729, 10.459], [4.094, 9.059, 9.201], [4.726, 6.972, 11.864], [8.556, 4.02, 8.474], [9.779, 0.637, 7.662], [4.45, 1.064, 12.492], [9.486, 6.685, 12.473], [2.232, 6.563, 5.656], [0.341, 2.355, 10.261], [5.437, 5.279, 9.552], [8.312, 9.026, 11.856], [8.41, 3.149, 9.835], [9.651, 8.011, 11.591], [7.074, 5.351, 5.226], [8.817, 5.601, 8.797], [6.944, 0.343, 14.802], [9.993, 3.36, 5.989], [0.587, 5.238, 10.094], [2.221, 0.846, 11.145], [3.708, 4.437, 5.701], [0.564, 10.167, 9.594], [3.584, 1.677, 6.309], [1.445, 4.128, 12.262], [7.146, 3.866, 5.895], [3.1, 4.305, 10.123], [3.022, 8.026, 9.91], [8.377, 10.124, 9.572], [3.282, 7.613, 11.472], [5.812, 2.971, 5.664], [9.08, 5.044, 17.257], [0.603, 6.143, 23.035], [7.607, 6.143, 23.028], [4.106, -0.476, 21.557], [5.856, 2.189, 22.658], [7.606, -0.474, 21.559], [5.856, 3.659, 21.265], [9.358, 6.188, 21.072], [9.355, 2.188, 22.664], [5.965, -0.195, 17.357], [0.837, 9.302, 13.96], [7.751, 8.394, 15.84], [2.256, 1.211, 15.605], [5.857, 6.187, 21.072], [9.356, 3.66, 21.274], [4.175, 3.601, 17.3], [1.022, 6.015, 17.16], [4.118, 5.154, 19.43], [7.666, 3.576, 17.538], [7.606, 4.774, 21.554], [7.602, 3.336, 23.085], [0.583, 5.251, 19.495], [0.606, 4.776, 21.56], [0.322, 4.17, 16.378], [7.608, 2.278, 19.106], [0.551, -0.196, 19.293], [9.368, 6.203, 18.854], [2.196, 1.617, 19.083], [2.509, 8.411, 16.308], [5.989, 4.779, 17.367], [2.352, 0.94, 21.075], [2.355, 8.912, 21.274], [9.406, 1.259, 19.008], [9.752, 8.05, 18.017], [9.541, 2.545, 17.32], [0.604, -0.474, 21.56], [5.858, 0.936, 21.074], [5.932, 6.106, 18.901], [2.352, 6.19, 21.076], [8.905, 0.097, 17.298], [4.106, 4.775, 21.556], [4.254, 6.633, 14.406], [4.108, 6.141, 23.03], [2.408, 0.318, 17.547], [9.355, 8.911, 21.268], [4.107, 3.334, 23.083], [4.261, -0.276, 19.381], [5.857, 8.908, 21.268], [5.868, 1.095, 19.001], [7.554, -0.274, 19.451], [7.653, 4.897, 19.364], [0.605, 0.894, 23.035], [2.107, 0.31, 13.892], [0.909, 9.111, 17.647], [2.356, 2.188, 22.66], [4.143, 2.391, 18.977], [7.604, 8.585, 23.085], [0.603, 8.586, 23.086], [4.144, -0.137, 15.724], [3.466, 5.507, 17.082], [2.317, 6.064, 18.798], [2.354, 7.439, 22.662], [4.106, 8.583, 23.084], [0.606, 3.336, 23.088], [4.033, 2.387, 15.614], [7.606, 0.893, 23.034], [5.371, 7.762, 17.899], [4.105, 0.892, 23.029], [2.356, 3.661, 21.271], [9.355, 0.939, 21.078], [5.856, 7.437, 22.658], [9.355, 7.437, 22.658], [2.603, 6.527, 15.501], [0.344, 8.951, 12.102], [7.862, 2.836, 15.388], [5.502, 1.007, 15.778], [9.575, 4.716, 14.705], [9.288, 1.16, 15.596], [2.392, 8.044, 18.703], [1.083, 7.295, 14.257], [9.362, 10.03, 14.192], [0.492, 2.248, 15.276], [7.761, 4.016, 13.674], [4.038, 9.211, 17.56], [0.479, 2.388, 19.472], [9.054, 1.169, 11.628], [7.649, 8.919, 17.792], [7.607, 7.333, 19.019], [0.362, 5.418, 13.362], [7.6, 9.189, 14.27], [2.108, 3.072, 17.379], [2.197, 6.425, 11.717], [6.257, 8.209, 13.559], [6.507, 2.744, 12.778], [0.6, 10.2, 15.936], [5.941, 2.259, 17.199]]}, "run_times": ["melt and quench of 2 cells with the learned potential PET-MAD, 64 runs (168 atoms): 2,771 to 4,837 s each on 4 vCPUs (AMD EPYC, Intel Xeon).", "r²SCAN relaxation, 128 runs (168 atoms): 106 to 725 s each on 16 vCPUs (AMD EPYC, Intel Xeon).", "HSE06 single point, 4 runs (168 atoms): 511 to 561 s each on 16 vCPUs (AMD EPYC)."]}